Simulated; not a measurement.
{"formula": "TmPd2Si2", "space_group": "I4/mmm", "property": "optical response and colour of a metal", "method": {"name": "r²SCAN", "program": "our DFT code", "known_error": "In our tests on 21 metals, its reflectance near 633 nm missed the measured one by 4 percentage points in the median, but by 19 to 28 in copper, TiN and AuAl₂, and in an earlier test by 38 in VN."}, "notes": ["The spectrum is that of independent particles, without local fields or spin–orbit coupling. The free electrons' damping isn't calculated, but taken as 0.1 eV. The transitions between bands are smeared by 0.1 eV, and their lifetimes, which would smooth peaks and dips, are left out.", "A reflectance is a flat surface's at normal incidence, and the colour is that of its mirror reflection in daylight. They and ε are means over polarisations. The film is free-standing and has that mean ε, and the sunlight is AM1.5G. The sphere is far smaller than the wavelength, and a value for a range is a mean over photon energy.", "The 4f electrons of Tm are held in the core, so every transition from or to them is missing.", "The lowest plasmon is taken as the first energy at which ε₁ rises through zero with an ε₂ under 2, or under 5 if that zero is sharp. The strongest peak of energy loss can lie far higher. Over 8 eV ε₁ often grazes zero, so the plasmon can be many eV wide, and another zero could have counted. Its energy hasn't been tested against measurement.", "The remaining notes are on the crystal's structure and ground state.", "Tm is calculated as trivalent, with its 4f electrons held in the core, so their moment and levels are left out. Its PAW file is pslibrary's, regenerated with an added f projector that was set by agreement with VASP."], "structure": {"cell": {"a": 4.098, "c": 9.902}, "sites": [["Tm", "2a", 0, 0, 0], ["Pd", "4d", 0, 0.5, 0.25], ["Si", "4e", 0, 0, 0.3842]], "relaxed_in": "r²SCAN", "starting_structure": "a calculated one from the Materials Project"}, "values": {"unscreened_plasma_energy_of_free_electrons_eV": 5.6, "least_unscreened_plasma_energy_over_polarisations_eV": 4.78, "polarisation_of_plasmon_and_onset": "along c", "lowest_plasmon_eV": 16.49, "interband_onset_eV": null, "reflectance_percent": {"450 nm": 44, "550 nm": 53, "633 nm": 59, "650 nm": 59}, "permittivity_at_633_nm": {"ε1": -5.6, "ε2": 12}, "interband_ε2": {"0.5 eV": 34, "0.75 eV": 34, "1 eV": 31, "1.25 eV": 22, "1.5 eV": 15, "2 eV": 12, "3 eV": 7.6, "5 eV": 7.7}, "plasmonic_quality_−ε1/ε2_at_633_nm": 0.45, "colour_CIELAB": {"L*": 78, "a*": 3, "b*": 11, "C*": 11}, "sunlight_absorbed_by_an_opaque_piece_percent": 39, "daylight_through_a_10_nm_film_percent": 41, "width_of_hyperbolic_range_eV": 0.0, "absorption_of_a_small_sphere_in_water_um2_per_um3": {"400 to 700 nm": 27, "700 to 1350 nm": 5.6}, "mean_interband_ε2_from_800_to_2500_nm": 27}, "ground_state": {"method": "r²SCAN", "program": "our DFT code", "energy_above_hull_meV_per_atom": 0, "magnetic_order_without_4f_moments": "none"}, "notes_on_the_results": {"notes": ["The free electrons' plasma energy is 5.60 eV (4.8 across c and 7.0 along c). The plasmon is given for light polarised along c, where the crystal conducts best. That polarisation's ε₁ first rises through zero at 3.05 eV, but with an ε₂ of 4.0 that is too damped to count as a plasmon. With such a loss a zero counts only if its width is under a fifth of its energy, and this one's width is 0.99 eV. The lowest zero that is sharp, or has little loss, is the plasmon at 16.49 eV.", "For light polarised along c, the ε₂ of the transitions between bands is already over 1 at 0.3 eV, the lowest energy that is looked at, so no onset is given. A clear window, in which it stays under 1 just above the plasmon, is looked for only where the plasmon lies under 5 eV.", "At 633 nm, by axis, ε is −2.8 + 14i across c and −11 + 8.8i along c. Depending on the polarisation, it reflects 52% across c and 72% along c, a contrast of 20 points.", "Between 0.5 and 5 eV, a small sphere of it in water absorbs with its most prominent peak at 2.78 eV, where its cross-section for each volume is 38 μm² per μm³ and ε is −2.4 + 4.0i for the polarisation that absorbs most. By 5 eV that cross-section has risen further, to 51. The sphere's plasmon needs ε₁ near −3.5 and a small ε₂.", "From 7.10 eV to 8 eV, the highest that is looked at, ε₁ is negative for one polarisation and positive for another, and that is the widest of several such stretches. But to count as hyperbolic it has to be larger in size than ε₂ in both, and no such range is 0.05 eV wide. Within that stretch it comes nearest at 7.39 eV, where ε is 0.62 + 5.2i across c and −0.67 + 5.6i along c."]}, "run_times": {"this_property": ["Our DFT code, r²SCAN single point with independent-particle optics (5 atoms, 864 k-points, 41 empty bands): 3.2 min on 4 vCPUs (AMD EPYC)."]}}